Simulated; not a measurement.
{"formula": "CuBSeS", "space_group": "I2_12_12_1", "property": "Seebeck coefficient against doping and temperature", "of": {"carriers": "electrons"}, "method": {"name": "Boltzmann equation at a constant relaxation time, on HSE06's bands with spin–orbit coupling, as our own script fitted them to its levels and r²SCAN's", "program": "The DFT code and BoltzTraP2 26.3.1", "known_error": "In our only tests with gaps over 1 eV in r²SCAN, on three oxides and TiCoSb, whose gaps reach 2.2 eV, it fell short of all 14 measured coefficients, typically by a third."}, "notes": ["BoltzTraP2 interpolated the bands from 331 k-points that symmetry leaves distinct, and misses further points near the edges by about 1 meV.", "Each mass is that of one parabolic band with as many electrons and the same conductivity or Seebeck coefficient.", "The values without an axis are for grains of all orientations side by side.", "While one sign of carrier conducts, the coefficient depends on how the relaxation time changes with energy, and not on its length. The second set of values has scattering in proportion to the density of states, which in doped crystals missed measurements by more, nearly always falling short, and sometimes had the wrong sign.", "The highest power factor is sought among the dopings of 10¹⁷ to 10²¹ per cm³ that give the coefficient the carriers' own sign, and leave the Fermi level within 0.5 eV of the gap.", "Doping only moves the Fermi level in the static crystal's bands, which is crude at 10²¹ per cm³. Phonon drag and polarons are left out, and whether the crystal can be so doped or so heated isn't calculated.", "The remaining notes are on the crystal's structure and ground state.", "r²SCAN puts Cu's and Ag's filled d levels too high, so such a compound's gap is typically 0.6 to 1.1 eV too narrow, and can close."], "structure": {"cell": {"a": 5.032, "b": 5.237, "c": 9.355}, "sites": [["Cu", "4c", 0, 0.25, 0.1079], ["B", "4c", 0, 0.25, 0.6181], ["Se", "4a", 0.2905, 0, 0.25], ["S", "4b", 0.25, 0.5593, 0]], "relaxed_in": "r²SCAN", "starting_structure": "a calculated one from the Open Quantum Materials Database"}, "values": {"net_doping_per_cm3": [1e+18, 1e+19, 1e+20, 1e+21], "seebeck_coefficient_microvolt_per_K": {"300 K": [-435, -250, -107, -29], "600 K": [-553, -358, -178, -57], "900 K": [-614, -417, -228, -84]}, "seebeck_coefficient_with_scattering_by_density_of_states_microvolt_per_K": {"300 K": [-337, -157, -64, -4], "600 K": [-462, -271, -117, -13], "900 K": [-533, -337, -160, -27]}, "seebeck_coefficient_by_axis_microvolt_per_K": {"a": {"300 K": [-422, -238, -101, -26], "600 K": [-542, -347, -171, -53], "900 K": [-605, -408, -221, -81]}, "b": {"300 K": [-432, -248, -106, -28], "600 K": [-551, -356, -176, -54], "900 K": [-612, -415, -226, -80]}, "c": {"300 K": [-455, -269, -114, -32], "600 K": [-568, -371, -186, -63], "900 K": [-626, -429, -238, -91]}}, "conductivity_over_relaxation_time_1e18_per_ohm_m_s": {"300 K": [0.068, 0.67, 6.6, 54], "600 K": [0.065, 0.65, 6.4, 53], "900 K": [0.062, 0.62, 6.1, 51]}, "conductivity_over_relaxation_time_by_axis_1e18_per_ohm_m_s": {"a": {"300 K": [0.073, 0.71, 6.2, 46], "600 K": [0.063, 0.63, 5.9, 45], "900 K": [0.058, 0.57, 5.5, 43]}, "b": {"300 K": [0.078, 0.77, 7.4, 59], "600 K": [0.074, 0.73, 7.1, 58], "900 K": [0.069, 0.69, 6.8, 55]}, "c": {"300 K": [0.053, 0.54, 6.1, 57], "600 K": [0.059, 0.59, 6.1, 56], "900 K": [0.059, 0.59, 6.0, 54]}}, "fermi_level_above_the_conduction_band_bottom_eV": {"300 K": [-0.06, 0.01, 0.12, 0.41], "600 K": [-0.18, -0.06, 0.09, 0.4], "900 K": [-0.33, -0.15, 0.05, 0.38]}, "conductivity_mass_in_electron_masses": {"300 K": [0.42, 0.42, 0.43, 0.52], "600 K": [0.43, 0.43, 0.44, 0.53], "900 K": [0.45, 0.45, 0.46, 0.56]}, "seebeck_mass_in_electron_masses": {"300 K": [0.63, 0.68, 0.84, 0.95], "600 K": [0.79, 0.8, 0.85, 0.97], "900 K": [0.85, 0.86, 0.88, 0.98]}, "highest_power_factor_over_relaxation_time_1e10_W_per_m_K2_s": {"300 K": 7.5, "600 K": 22, "900 K": 39}, "doping_at_that_power_factor_per_cm3": {"300 K": 1e+20, "600 K": 2e+20, "900 K": 4e+20}, "seebeck_coefficient_at_that_power_factor_microvolt_per_K": {"300 K": -109, "600 K": -130, "900 K": -132}, "gap_of_these_bands_eV": 2.55}, "ground_state": {"method": "r²SCAN", "program": "dft", "energy_above_hull_meV_per_atom": 37, "magnetic_order": "none"}, "notes_on_the_results": {"notes": ["The bands are r²SCAN's, corrected by a fit to HSE06's own levels at 56 k-points. Near the edges the fit misses a point that is left out of it by about 4 meV, on average.", "The bands have a gap of 2.55 eV, against a gap of 1.82 eV in r²SCAN with spin–orbit coupling.", "Within 0.3 eV of their bottom, the conduction bands have minima at Γ (one valley) and at a point near k = (0.23, 0, 0.99) (2 valleys, 0.05 eV higher). Here k is in the reciprocal axes of the conventional cell. Valleys with a barrier of under 15 meV between them count as one."]}, "run_times": {"this_property": ["r²SCAN+SOC single point with band energies, 3 runs (8 atoms, 75 k-points): from 13 s (bands at 58 k-points) to 38 s (bands at 153 k-points) on 16 vCPUs (AMD EPYC), summing to 78 s.", "r²SCAN+SOC single point with band energies, 3 runs (8 atoms, 75 k-points): from 22 s (bands at 11 k-points) to 23 s (bands at 19 k-points) on 4 vCPUs (AMD EPYC), summing to 67 s.", "Gaussian-process model of a hybrid's correction to the bands, 3 runs: 2 s each on 4 vCPUs (AMD EPYC), summing to 6 s.", "HSE06+SOC single point with band energies, 2 runs (8 atoms, 32 k-points, light settings): 71 s (bands at 20 k-points) and 73 s (bands at 25 k-points) on 16 vCPUs (AMD EPYC).", "BoltzTraP2, band interpolation and Boltzmann transport (8 atoms, 12 bands, 331 irreducible k-points): 8 s on 4 vCPUs (AMD EPYC).", "BoltzTraP2, band interpolation and search for valleys (8 atoms, 12 bands, 331 irreducible k-points): 4 s on 4 vCPUs (AMD EPYC).", "Together these used 65 vCPU-minutes."]}}